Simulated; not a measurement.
{"material": "amorphous In₀.₇Ti₀.₃O₁.₂N₀.₃ on 4H-SiC", "family": "amorphous insulators on GaN and silicon carbide", "design": {"channel": "4H-SiC", "host": "In", "guest": "Ti", "share": 0.3, "nitrogen": 0.2}, "what": "one periodic stack of amorphous In₀.₇Ti₀.₃O₁.₂N₀.₃ and 4H-SiC(0001), with two interfaces", "formula": "In31Ti13C120H24N15O62Si120", "method": "Quenched from the melt with the learned potential PET-MAD, and partly relaxed in r²SCAN with the channel's inner planes held. The barriers use this stack's line-up, HSE06 edges for the channel, and dielectric-dependent PBE0 edges for the vibrating glass. The channel is two mirrored halves, whose backs are capped with hydrogen and face each other across a gap.", "check_against_measurements": {"summary": "Barriers for holes were compared with 18 photoemission values from three groups, mostly of simple oxides on GaN. A change of insulator within one group's values was 0.63 eV off, against 1.03 eV for predicting no change, but among the metal oxides alone it was hardly better than predicting no change. Barriers for electrons failed the same check (1.6 eV off, no better than no change), and oxynitrides, the interface's own dipole and the other properties are unchecked.", "properties": {"barrier for holes": {"bar": "missed, with an error in a change of 0.63 eV, where 0.5 was allowed and predicting no change gives 1.03", "least_change_taken_as_resolved": "0.65 eV"}}, "failed": {"barrier for electrons": "an error in a change of 1.63 eV, against a bar of 0.50 and 1.60 for predicting no change"}}, "known_limit": "Against 12 measured cases on GaN and SiC, ten of this method's conduction edges were within about 0.8 eV, as often high as low. MgO's was about 3 eV too low, and that of an oxide of Al and Ti 1.5 eV too high. So a change in the barrier for electrons between insulators was no better than predicting none.", "caveats": ["By our own rule, a cell is partly crystallised if its cations' strongest Bragg peak is over half a perfect crystal's. Glassy ones have 0.15 to 0.4 of it, and some lie between.", "The hybrid's gaps of these glasses can miss those of real films by about 2 eV either way. Silica's is 9.9 eV against a measured 8.9 (Afanas'ev and Stesmans, 2000), and MgO's barriers on GaN are 2.3 eV for holes and 0.1 for electrons, against a measured 1.2 and 2.8 (Supardan and colleagues, 2019)."], "quench_ps": 13.8, "partly_crystallised": false, "strongest_bragg_peak_of_the_cations": 0.251, "barriers_ev": {"electrons": -2.064, "holes": 1.675}, "r2scan_gap_at_one_k_point_ev": 0.56, "largest_force_left_ev_angstrom": 0.488, "structure_from_learned_potential": {"lattice_angstrom": [[9.228, 5.328, 0.0], [-9.228, 5.328, 0.0], [0.0, 0.0, 46.364]], "sites_fractional": [["Si", 0.0021, 0.5, 0.5908], ["Si", 0.1652, 0.8311, 0.5903], ["Si", 0.0008, 0.999, 0.5921], ["Si", 0.1677, 0.3333, 0.591], ["Si", 0.3334, 0.6663, 0.5918], ["Si", 0.3352, 0.1629, 0.5939], ["Si", 0.5017, 0.5023, 0.5911], ["Si", 0.6705, 0.8356, 0.5908], ["Si", 0.4968, 0.9972, 0.5919], ["Si", 0.6693, 0.3349, 0.5929], ["Si", 0.8331, 0.6661, 0.5898], ["Si", 0.8373, 0.1681, 0.5908], ["C", 0.1673, 0.6665, 0.5772], ["C", 0.333, 0.9986, 0.5777], ["C", 0.1699, 0.1665, 0.5786], ["C", 0.334, 0.4996, 0.5776], ["C", 0.5014, 0.8341, 0.5781], ["C", 0.5007, 0.3324, 0.5791], ["C", 0.6674, 0.6674, 0.5767], ["C", 0.8358, 0.0016, 0.5774], ["C", 0.6663, 0.1656, 0.5788], ["C", 0.8339, 0.4991, 0.5773], ["C", 0.9999, 0.8325, 0.5773], ["C", 0.0022, 0.3337, 0.5771], ["Si", 0.1667, 0.6666, 0.5368], ["Si", 0.3334, 0.0001, 0.5371], ["Si", 0.1676, 0.1667, 0.5376], ["Si", 0.3333, 0.4997, 0.537], ["Si", 0.5002, 0.8337, 0.5372], ["Si", 0.4998, 0.3328, 0.5377], ["Si", 0.6666, 0.6666, 0.5366], ["Si", 0.8339, 0.0004, 0.5369], ["Si", 0.6662, 0.1664, 0.5375], ["Si", 0.833, 0.4995, 0.5369], ["Si", 1.0, 0.8333, 0.5368], ["Si", 0.0004, 0.3333, 0.5367], ["C", 0.1667, 0.5, 0.5233], ["C", 0.3333, 0.8333, 0.5233], ["C", 0.1667, 1.0, 0.5233], ["C", 0.3333, 0.3333, 0.5233], ["C", 0.5, 0.6667, 0.5233], ["C", 0.5, 0.1667, 0.5233], ["C", 0.6667, 0.5, 0.5233], ["C", 0.8333, 0.8333, 0.5233], ["C", 0.6667, 1.0, 0.5233], ["C", 0.8333, 0.3333, 0.5233], ["C", 0.0, 0.6667, 0.5233], ["C", 0.0, 0.1667, 0.5233], ["Si", 0.1667, 0.5, 0.4825], ["Si", 0.3333, 0.8333, 0.4825], ["Si", 0.1667, 1.0, 0.4825], ["Si", 0.3333, 0.3333, 0.4825], ["Si", 0.5, 0.6667, 0.4825], ["Si", 0.5, 0.1667, 0.4825], ["Si", 0.6667, 0.5, 0.4825], ["Si", 0.8333, 0.8333, 0.4825], ["Si", 0.6667, 1.0, 0.4825], ["Si", 0.8333, 0.3333, 0.4825], ["Si", 0.0, 0.6667, 0.4825], ["Si", 0.0, 0.1667, 0.4825], ["C", 0.1667, 0.6667, 0.4688], ["C", 0.3333, 0.0, 0.4688], ["C", 0.1667, 0.1667, 0.4688], ["C", 0.3333, 0.5, 0.4688], ["C", 0.5, 0.8333, 0.4688], ["C", 0.5, 0.3333, 0.4688], ["C", 0.6667, 0.6667, 0.4688], ["C", 0.8333, 0.0, 0.4688], ["C", 0.6667, 0.1667, 0.4688], ["C", 0.8333, 0.5, 0.4688], ["C", 0.0, 0.8333, 0.4688], ["C", 0.0, 0.3333, 0.4688], ["Si", 0.1667, 0.6667, 0.4281], ["Si", 0.3333, 0.0, 0.4281], ["Si", 0.1667, 0.1667, 0.4281], ["Si", 0.3333, 0.5, 0.4281], ["Si", 0.5, 0.8333, 0.4281], ["Si", 0.5, 0.3333, 0.4281], ["Si", 0.6667, 0.6667, 0.4281], ["Si", 0.8333, 0.0, 0.4281], ["Si", 0.6667, 0.1667, 0.4281], ["Si", 0.8333, 0.5, 0.4281], ["Si", 0.0, 0.8333, 0.4281], ["Si", 0.0, 0.3333, 0.4281], ["C", 1.0, 0.5, 0.4147], ["C", 0.1667, 0.8333, 0.4147], ["C", 0.0, 0.0, 0.4147], ["C", 0.1667, 0.3333, 0.4147], ["C", 0.3333, 0.6667, 0.4147], ["C", 0.3333, 0.1667, 0.4147], ["C", 0.5, 0.5, 0.4147], ["C", 0.6667, 0.8333, 0.4147], ["C", 0.5, 1.0, 0.4147], ["C", 0.6667, 0.3333, 0.4147], ["C", 0.8333, 0.6667, 0.4147], ["C", 0.8333, 0.1667, 0.4147], ["Si", 1.0, 0.5, 0.3738], ["Si", 0.1667, 0.8333, 0.3738], ["Si", 0.0, 0.0, 0.3738], ["Si", 0.1667, 0.3333, 0.3738], ["Si", 0.3333, 0.6667, 0.3738], ["Si", 0.3333, 0.1667, 0.3738], ["Si", 0.5, 0.5, 0.3738], ["Si", 0.6667, 0.8333, 0.3738], ["Si", 0.5, 1.0, 0.3738], ["Si", 0.6667, 0.3333, 0.3738], ["Si", 0.8333, 0.6667, 0.3738], ["Si", 0.8333, 0.1667, 0.3738], ["C", 0.1667, 0.6667, 0.3602], ["C", 0.3333, 0.0, 0.3602], ["C", 0.1667, 0.1667, 0.3602], ["C", 0.3333, 0.5, 0.3602], ["C", 0.5, 0.8333, 0.3602], ["C", 0.5, 0.3333, 0.3602], ["C", 0.6667, 0.6667, 0.3602], ["C", 0.8333, 0.0, 0.3602], ["C", 0.6667, 0.1667, 0.3602], ["C", 0.8333, 0.5, 0.3602], ["C", 0.0, 0.8333, 0.3602], ["C", 0.0, 0.3333, 0.3602], ["H", 0.1667, 0.6667, 0.3372], ["H", 0.3333, 0.0, 0.3372], ["H", 0.1667, 0.1667, 0.3372], ["H", 0.3333, 0.5, 0.3372], ["H", 0.5, 0.8333, 0.3372], ["H", 0.5, 0.3333, 0.3372], ["H", 0.6667, 0.6667, 0.3372], ["H", 0.8333, 0.0, 0.3372], ["H", 0.6667, 0.1667, 0.3372], ["H", 0.8333, 0.5, 0.3372], ["H", 0.0, 0.8333, 0.3372], ["H", 0.0, 0.3333, 0.3372], ["Si", 0.9973, 0.5023, 0.9992], ["Si", 0.1631, 0.8347, 0.9999], ["Si", 0.0001, 0.0026, 0.9995], ["Si", 0.1652, 0.3365, 0.9993], ["Si", 0.3323, 0.6703, 0.9994], ["Si", 0.3326, 0.167, 0.9989], ["Si", 0.5037, 0.5042, 0.9994], ["Si", 0.6654, 0.8349, 0.9998], ["Si", 0.4969, 0.0027, 0.0015], ["Si", 0.6664, 0.3336, 0.9978], ["Si", 0.8325, 0.667, 0.9991], ["Si", 0.8324, 0.168, 0.0005], ["C", 0.1659, 0.6681, 0.0135], ["C", 0.3305, 0.0009, 0.0142], ["C", 0.1658, 0.1685, 0.0131], ["C", 0.3352, 0.5037, 0.0127], ["C", 0.4995, 0.8352, 0.0135], ["C", 0.5012, 0.3355, 0.0126], ["C", 0.6677, 0.6696, 0.0134], ["C", 0.8324, 0.0009, 0.0135], ["C", 0.6662, 0.1691, 0.0134], ["C", 0.8299, 0.5004, 0.0129], ["C", 0.9966, 0.8342, 0.0132], ["C", 0.9983, 0.335, 0.0136], ["Si", 0.1666, 0.6667, 0.0539], ["Si", 0.3325, 0.0002, 0.0543], ["Si", 0.1665, 0.1669, 0.0538], ["Si", 0.3336, 0.5006, 0.0537], ["Si", 0.4997, 0.8332, 0.0542], ["Si", 0.5005, 0.3338, 0.0535], ["Si", 0.6669, 0.667, 0.054], ["Si", 0.8334, 0.0001, 0.0541], ["Si", 0.6668, 0.1678, 0.0541], ["Si", 0.8323, 0.4999, 0.0537], ["Si", 0.9992, 0.8334, 0.0539], ["Si", 0.9999, 0.3337, 0.054], ["C", 0.1667, 0.5, 0.0678], ["C", 0.3333, 0.8333, 0.0678], ["C", 0.1667, 1.0, 0.0678], ["C", 0.3333, 0.3333, 0.0678], ["C", 0.5, 0.6667, 0.0678], ["C", 0.5, 0.1667, 0.0678], ["C", 0.6667, 0.5, 0.0678], ["C", 0.8333, 0.8333, 0.0678], ["C", 0.6667, 1.0, 0.0678], ["C", 0.8333, 0.3333, 0.0678], ["C", 0.0, 0.6667, 0.0678], ["C", 0.0, 0.1667, 0.0678], ["Si", 0.1667, 0.5, 0.1086], ["Si", 0.3333, 0.8333, 0.1086], ["Si", 0.1667, 1.0, 0.1086], ["Si", 0.3333, 0.3333, 0.1086], ["Si", 0.5, 0.6667, 0.1086], ["Si", 0.5, 0.1667, 0.1086], ["Si", 0.6667, 0.5, 0.1086], ["Si", 0.8333, 0.8333, 0.1086], ["Si", 0.6667, 1.0, 0.1086], ["Si", 0.8333, 0.3333, 0.1086], ["Si", 0.0, 0.6667, 0.1086], ["Si", 0.0, 0.1667, 0.1086], ["C", 0.1667, 0.6667, 0.1222], ["C", 0.3333, 0.0, 0.1222], ["C", 0.1667, 0.1667, 0.1222], ["C", 0.3333, 0.5, 0.1222], ["C", 0.5, 0.8333, 0.1222], ["C", 0.5, 0.3333, 0.1222], ["C", 0.6667, 0.6667, 0.1222], ["C", 0.8333, 0.0, 0.1222], ["C", 0.6667, 0.1667, 0.1222], ["C", 0.8333, 0.5, 0.1222], ["C", 0.0, 0.8333, 0.1222], ["C", 0.0, 0.3333, 0.1222], ["Si", 0.1667, 0.6667, 0.1629], ["Si", 0.3333, 0.0, 0.1629], ["Si", 0.1667, 0.1667, 0.1629], ["Si", 0.3333, 0.5, 0.1629], ["Si", 0.5, 0.8333, 0.1629], ["Si", 0.5, 0.3333, 0.1629], ["Si", 0.6667, 0.6667, 0.1629], ["Si", 0.8333, 0.0, 0.1629], ["Si", 0.6667, 0.1667, 0.1629], ["Si", 0.8333, 0.5, 0.1629], ["Si", 0.0, 0.8333, 0.1629], ["Si", 0.0, 0.3333, 0.1629], ["C", 1.0, 0.5, 0.1764], ["C", 0.1667, 0.8333, 0.1764], ["C", 0.0, 0.0, 0.1764], ["C", 0.1667, 0.3333, 0.1764], ["C", 0.3333, 0.6667, 0.1764], ["C", 0.3333, 0.1667, 0.1764], ["C", 0.5, 0.5, 0.1764], ["C", 0.6667, 0.8333, 0.1764], ["C", 0.5, 1.0, 0.1764], ["C", 0.6667, 0.3333, 0.1764], ["C", 0.8333, 0.6667, 0.1764], ["C", 0.8333, 0.1667, 0.1764], ["Si", 1.0, 0.5, 0.2172], ["Si", 0.1667, 0.8333, 0.2172], ["Si", 0.0, 0.0, 0.2172], ["Si", 0.1667, 0.3333, 0.2172], ["Si", 0.3333, 0.6667, 0.2172], ["Si", 0.3333, 0.1667, 0.2172], ["Si", 0.5, 0.5, 0.2172], ["Si", 0.6667, 0.8333, 0.2172], ["Si", 0.5, 1.0, 0.2172], ["Si", 0.6667, 0.3333, 0.2172], ["Si", 0.8333, 0.6667, 0.2172], ["Si", 0.8333, 0.1667, 0.2172], ["C", 0.1667, 0.6667, 0.2308], ["C", 0.3333, 0.0, 0.2308], ["C", 0.1667, 0.1667, 0.2308], ["C", 0.3333, 0.5, 0.2308], ["C", 0.5, 0.8333, 0.2308], ["C", 0.5, 0.3333, 0.2308], ["C", 0.6667, 0.6667, 0.2308], ["C", 0.8333, 0.0, 0.2308], ["C", 0.6667, 0.1667, 0.2308], ["C", 0.8333, 0.5, 0.2308], ["C", 0.0, 0.8333, 0.2308], ["C", 0.0, 0.3333, 0.2308], ["H", 0.1667, 0.6667, 0.2539], ["H", 0.3333, 0.0, 0.2539], ["H", 0.1667, 0.1667, 0.2539], ["H", 0.3333, 0.5, 0.2539], ["H", 0.5, 0.8333, 0.2539], ["H", 0.5, 0.3333, 0.2539], ["H", 0.6667, 0.6667, 0.2539], ["H", 0.8333, 0.0, 0.2539], ["H", 0.6667, 0.1667, 0.2539], ["H", 0.8333, 0.5, 0.2539], ["H", 0.0, 0.8333, 0.2539], ["H", 0.0, 0.3333, 0.2539], ["Ti", 0.6902, 0.2457, 0.8043], ["In", 0.3395, 0.3396, 0.9421], ["O", 0.7005, 0.5738, 0.6745], ["O", 0.7242, 0.3372, 0.769], ["N", 0.5115, 0.5171, 0.6285], ["O", 0.193, 0.1963, 0.9072], ["Ti", 0.9333, 0.3962, 0.7632], ["O", 0.6643, 0.8328, 0.9641], ["O", 0.5084, 0.8971, 0.9169], ["O", 0.7727, 0.3573, 0.8383], ["O", 0.3268, 0.7573, 0.792], ["N", 0.7866, 0.6358, 0.8194], ["In", 0.7714, 0.0471, 0.7748], ["In", 0.6601, 0.119, 0.9377], ["Ti", 0.9058, 0.5535, 0.8264], ["N", 0.5864, 0.3121, 0.7017], ["O", 0.1918, 0.7006, 0.9106], ["O", 0.4332, 0.8261, 0.8499], ["In", 0.3362, 0.5196, 0.6539], ["In", 0.7422, 0.6578, 0.8678], ["O", 0.9888, 0.507, 0.9649], ["In", 0.6246, 0.1629, 0.7244], ["N", 0.682, 0.3422, 0.6304], ["Ti", 0.2217, 0.3059, 0.7645], ["O", 0.3256, 0.8261, 0.6786], ["O", 0.1137, 0.8381, 0.7614], ["In", 0.1415, 0.515, 0.9372], ["In", 0.1397, 0.6343, 0.7009], ["In", 0.6726, 0.1526, 0.6512], ["N", 0.8283, 0.1885, 0.7388], ["Ti", 0.4932, 0.8237, 0.6977], ["O", 0.2347, 0.0184, 0.8075], ["In", 0.3719, 0.6341, 0.7624], ["O", 0.2046, 0.0016, 0.6818], ["O", 0.3146, 0.0055, 0.9021], ["O", 0.3122, 0.2903, 0.8568], ["O", 0.143, 0.4259, 0.7631], ["O", 0.7164, 0.8445, 0.8542], ["O", 0.67, 0.3254, 0.9618], ["In", 0.9568, 0.1295, 0.7151], ["O", 0.8272, 0.6652, 0.9631], ["N", 0.3379, 0.146, 0.6316], ["N", 0.8665, 0.238, 0.7986], ["N", 0.0093, 0.3409, 0.9077], ["In", 0.3148, 0.8788, 0.9383], ["O", 0.4048, 0.0691, 0.74], ["O", 0.3355, 0.3392, 0.6777], ["O", 0.9773, 0.5369, 0.7922], ["N", 0.1655, 0.3459, 0.9629], ["O", 0.851, 0.3447, 0.6732], ["In", 0.0544, 0.7362, 0.887], ["In", 0.614, 0.5214, 0.7874], ["O", 0.9984, 0.1783, 0.6731], ["In", 0.5013, 0.7034, 0.932], ["O", 0.4239, 0.1335, 0.8541], ["O", 0.337, 0.5136, 0.914], ["In", 0.6971, 0.4906, 0.9321], ["In", 0.8597, 0.3621, 0.8824], ["Ti", 0.8658, 0.5226, 0.6482], ["O", 0.4134, 0.4262, 0.7553], ["O", 0.9653, 0.6354, 0.6818], ["Ti", 0.7532, 0.7978, 0.7457], ["In", 0.126, 0.9525, 0.7248], ["O", 0.8481, 0.1794, 0.6262], ["In", 0.5128, 0.3402, 0.6554], ["O", 0.8246, 0.6581, 0.6255], ["In", 0.8371, 0.8372, 0.9386], ["N", 0.9966, 0.4949, 0.6277], ["In", 0.0095, 0.8386, 0.8012], ["In", 0.1561, 0.1433, 0.6536], ["O", 0.5178, 0.5141, 0.9635], ["In", 0.5701, 0.8241, 0.8193], ["Ti", 0.3478, 0.1989, 0.8256], ["O", 0.3358, 0.1684, 0.9644], ["O", 0.9847, 0.1299, 0.8541], ["Ti", 0.3497, 0.191, 0.8897], ["O", 0.6841, 0.8329, 0.6258], ["O", 0.5748, 0.0378, 0.7966], ["O", 0.6071, 0.0212, 0.6883], ["O", 0.1518, 0.4757, 0.6776], ["N", 0.1626, 0.1672, 0.7346], ["O", 0.1619, 0.335, 0.627], ["O", 0.1533, 0.8387, 0.9655], ["In", 0.781, 0.5163, 0.7114], ["O", 0.6183, 0.8418, 0.731], ["O", 0.3297, 0.6653, 0.6261], ["Ti", 0.6621, 0.6764, 0.6478], ["O", 0.3312, 0.702, 0.7243], ["O", 0.4922, 0.0082, 0.9664], ["O", 0.8353, 0.0073, 0.9128], ["O", 0.8673, 0.9124, 0.7774], ["O", 0.4938, 0.3326, 0.9102], ["O", 0.962, 0.5074, 0.7313], ["Ti", 0.8767, 0.9783, 0.8756], ["In", 0.3393, 0.9489, 0.7776], ["N", 0.5661, 0.6953, 0.7847], ["O", 0.8274, 0.1604, 0.9649], ["O", 0.001, 0.9935, 0.6265], ["O", 0.9929, 0.0041, 0.9637], ["O", 0.5153, 0.3045, 0.8048], ["N", 0.8338, 0.5464, 0.8921], ["O", 0.9498, 0.8605, 0.8858], ["O", 0.4841, 0.9949, 0.6281], ["O", 0.5273, 0.7061, 0.6755], ["O", 0.2081, 0.253, 0.8021], ["In", 0.0025, 0.182, 0.9371], ["O", 0.3347, 0.6831, 0.9635], ["In", 0.1926, 0.3799, 0.8812], ["In", 0.2288, 0.6794, 0.8325], ["In", 0.3885, 0.2767, 0.7185], ["O", 0.9004, 0.9002, 0.7188], ["O", 0.7309, 0.6155, 0.746], ["Ti", 0.9999, 0.3423, 0.6543], ["Ti", 0.2985, 0.9473, 0.6519], ["In", 0.05, 0.2905, 0.8223], ["N", 0.0671, 0.7349, 0.8404], ["In", 0.4815, 0.9925, 0.8781], ["N", 0.1194, 0.47, 0.8483], ["O", 0.6655, 0.1751, 0.8952], ["O", 0.6699, 0.6744, 0.9121], ["O", 0.1689, 0.833, 0.6262]]}, "structure_after_r2scan": {"lattice_angstrom": [[9.228, 5.328, 0.0], [-9.228, 5.328, 0.0], [0.0, 0.0, 46.364]], "sites_fractional": [["Si", 0.0022, 0.5011, 0.5907], ["Si", 0.1654, 0.8312, 0.5898], ["Si", 0.0002, 0.9988, 0.5922], ["Si", 0.167, 0.3336, 0.5907], ["Si", 0.3333, 0.6664, 0.5918], ["Si", 0.335, 0.1624, 0.5932], ["Si", 0.5011, 0.5027, 0.5908], ["Si", 0.6702, 0.835, 0.5908], ["Si", 0.4974, 0.997, 0.5914], ["Si", 0.6697, 0.3352, 0.5926], ["Si", 0.8331, 0.6666, 0.5897], ["Si", 0.8369, 0.168, 0.5909], ["C", 0.1677, 0.6668, 0.5772], ["C", 0.3332, 0.9983, 0.5775], ["C", 0.1692, 0.1665, 0.5787], ["C", 0.3334, 0.4997, 0.5776], ["C", 0.5015, 0.8337, 0.5783], ["C", 0.5008, 0.3328, 0.5791], ["C", 0.6675, 0.6675, 0.5768], ["C", 0.8354, 0.0014, 0.5777], ["C", 0.6665, 0.1658, 0.5789], ["C", 0.8342, 0.4999, 0.5774], ["C", 0.9998, 0.8328, 0.5775], ["C", 0.0016, 0.334, 0.5772], ["Si", 0.1667, 0.6665, 0.5367], ["Si", 0.3334, 0.9999, 0.5368], ["Si", 0.1675, 0.1667, 0.5374], ["Si", 0.3333, 0.4998, 0.5369], ["Si", 0.5002, 0.8335, 0.5371], ["Si", 0.4998, 0.3329, 0.5375], ["Si", 0.6666, 0.6667, 0.5364], ["Si", 0.8338, 0.0003, 0.537], ["Si", 0.6663, 0.1663, 0.5373], ["Si", 0.8332, 0.4997, 0.5367], ["Si", 0.9998, 0.8332, 0.5367], ["Si", 0.0003, 0.3334, 0.5366], ["C", 0.1667, 0.5, 0.5233], ["C", 0.3333, 0.8333, 0.5233], ["C", 0.1667, 1.0, 0.5233], ["C", 0.3333, 0.3333, 0.5233], ["C", 0.5, 0.6667, 0.5233], ["C", 0.5, 0.1667, 0.5233], ["C", 0.6667, 0.5, 0.5233], ["C", 0.8333, 0.8333, 0.5233], ["C", 0.6667, 1.0, 0.5233], ["C", 0.8333, 0.3333, 0.5233], ["C", 0.0, 0.6667, 0.5233], ["C", 0.0, 0.1667, 0.5233], ["Si", 0.1667, 0.5, 0.4825], ["Si", 0.3333, 0.8333, 0.4825], ["Si", 0.1667, 1.0, 0.4825], ["Si", 0.3333, 0.3333, 0.4825], ["Si", 0.5, 0.6667, 0.4825], ["Si", 0.5, 0.1667, 0.4825], ["Si", 0.6667, 0.5, 0.4825], ["Si", 0.8333, 0.8333, 0.4825], ["Si", 0.6667, 1.0, 0.4825], ["Si", 0.8333, 0.3333, 0.4825], ["Si", 0.0, 0.6667, 0.4825], ["Si", 0.0, 0.1667, 0.4825], ["C", 0.1667, 0.6667, 0.4688], ["C", 0.3333, 0.0, 0.4688], ["C", 0.1667, 0.1667, 0.4688], ["C", 0.3333, 0.5, 0.4688], ["C", 0.5, 0.8333, 0.4688], ["C", 0.5, 0.3333, 0.4688], ["C", 0.6667, 0.6667, 0.4688], ["C", 0.8333, 0.0, 0.4688], ["C", 0.6667, 0.1667, 0.4688], ["C", 0.8333, 0.5, 0.4688], ["C", 0.0, 0.8333, 0.4688], ["C", 0.0, 0.3333, 0.4688], ["Si", 0.1667, 0.6667, 0.4281], ["Si", 0.3333, 0.0, 0.4281], ["Si", 0.1667, 0.1667, 0.4281], ["Si", 0.3333, 0.5, 0.4281], ["Si", 0.5, 0.8333, 0.4281], ["Si", 0.5, 0.3333, 0.4281], ["Si", 0.6667, 0.6667, 0.4281], ["Si", 0.8333, 0.0, 0.4281], ["Si", 0.6667, 0.1667, 0.4281], ["Si", 0.8333, 0.5, 0.4281], ["Si", 0.0, 0.8333, 0.4281], ["Si", 0.0, 0.3333, 0.4281], ["C", 1.0, 0.5, 0.4147], ["C", 0.1667, 0.8333, 0.4147], ["C", 0.0, 0.0, 0.4147], ["C", 0.1667, 0.3333, 0.4147], ["C", 0.3333, 0.6667, 0.4147], ["C", 0.3333, 0.1667, 0.4147], ["C", 0.5, 0.5, 0.4147], ["C", 0.6667, 0.8333, 0.4147], ["C", 0.5, 1.0, 0.4147], ["C", 0.6667, 0.3333, 0.4147], ["C", 0.8333, 0.6667, 0.4147], ["C", 0.8333, 0.1667, 0.4147], ["Si", 1.0, 0.5, 0.3738], ["Si", 0.1667, 0.8333, 0.3738], ["Si", 0.0, 0.0, 0.3738], ["Si", 0.1667, 0.3333, 0.3738], ["Si", 0.3333, 0.6667, 0.3738], ["Si", 0.3333, 0.1667, 0.3738], ["Si", 0.5, 0.5, 0.3738], ["Si", 0.6667, 0.8333, 0.3738], ["Si", 0.5, 1.0, 0.3738], ["Si", 0.6667, 0.3333, 0.3738], ["Si", 0.8333, 0.6667, 0.3738], ["Si", 0.8333, 0.1667, 0.3738], ["C", 0.1667, 0.6667, 0.3602], ["C", 0.3333, 0.0, 0.3602], ["C", 0.1667, 0.1667, 0.3602], ["C", 0.3333, 0.5, 0.3602], ["C", 0.5, 0.8333, 0.3602], ["C", 0.5, 0.3333, 0.3602], ["C", 0.6667, 0.6667, 0.3602], ["C", 0.8333, 0.0, 0.3602], ["C", 0.6667, 0.1667, 0.3602], ["C", 0.8333, 0.5, 0.3602], ["C", 0.0, 0.8333, 0.3602], ["C", 0.0, 0.3333, 0.3602], ["H", 0.1667, 0.6667, 0.3372], ["H", 0.3333, 0.0, 0.3372], ["H", 0.1667, 0.1667, 0.3372], ["H", 0.3333, 0.5, 0.3372], ["H", 0.5, 0.8333, 0.3372], ["H", 0.5, 0.3333, 0.3372], ["H", 0.6667, 0.6667, 0.3372], ["H", 0.8333, 0.0, 0.3372], ["H", 0.6667, 0.1667, 0.3372], ["H", 0.8333, 0.5, 0.3372], ["H", 0.0, 0.8333, 0.3372], ["H", 0.0, 0.3333, 0.3372], ["Si", 0.9961, 0.5004, 0.9992], ["Si", 0.1615, 0.833, 1.0], ["Si", 0.9999, 0.0021, 0.9998], ["Si", 0.1633, 0.3336, 0.9992], ["Si", 0.3317, 0.6691, 0.9999], ["Si", 0.3318, 0.1648, 0.9992], ["Si", 0.5026, 0.5021, 0.9997], ["Si", 0.6644, 0.8337, 0.0005], ["Si", 0.4952, 0.0002, 0.0023], ["Si", 0.6651, 0.3325, 0.9987], ["Si", 0.8318, 0.6659, 0.9998], ["Si", 0.8318, 0.1664, 0.0002], ["C", 0.1645, 0.6665, 0.0133], ["C", 0.3291, 0.999, 0.0143], ["C", 0.1658, 0.1675, 0.0131], ["C", 0.3337, 0.5014, 0.0124], ["C", 0.4986, 0.8337, 0.0138], ["C", 0.4998, 0.3338, 0.0127], ["C", 0.6663, 0.6678, 0.0135], ["C", 0.8321, 0.0002, 0.0134], ["C", 0.6656, 0.1674, 0.0132], ["C", 0.8297, 0.4992, 0.013], ["C", 0.9961, 0.8336, 0.0133], ["C", 0.9974, 0.3335, 0.0133], ["Si", 0.1663, 0.6665, 0.054], ["Si", 0.332, 0.9997, 0.0545], ["Si", 0.1664, 0.1667, 0.0539], ["Si", 0.3333, 0.5, 0.0538], ["Si", 0.4995, 0.8329, 0.0545], ["Si", 0.5002, 0.3335, 0.0538], ["Si", 0.6666, 0.6666, 0.0542], ["Si", 0.8333, 0.0, 0.0542], ["Si", 0.6669, 0.1675, 0.0543], ["Si", 0.8324, 0.4997, 0.0539], ["Si", 0.9991, 0.8333, 0.0541], ["Si", 0.9996, 0.3333, 0.054], ["C", 0.1667, 0.5, 0.0678], ["C", 0.3333, 0.8333, 0.0678], ["C", 0.1667, 1.0, 0.0678], ["C", 0.3333, 0.3333, 0.0678], ["C", 0.5, 0.6667, 0.0678], ["C", 0.5, 0.1667, 0.0678], ["C", 0.6667, 0.5, 0.0678], ["C", 0.8333, 0.8333, 0.0678], ["C", 0.6667, 1.0, 0.0678], ["C", 0.8333, 0.3333, 0.0678], ["C", 0.0, 0.6667, 0.0678], ["C", 0.0, 0.1667, 0.0678], ["Si", 0.1667, 0.5, 0.1086], ["Si", 0.3333, 0.8333, 0.1086], ["Si", 0.1667, 1.0, 0.1086], ["Si", 0.3333, 0.3333, 0.1086], ["Si", 0.5, 0.6667, 0.1086], ["Si", 0.5, 0.1667, 0.1086], ["Si", 0.6667, 0.5, 0.1086], ["Si", 0.8333, 0.8333, 0.1086], ["Si", 0.6667, 1.0, 0.1086], ["Si", 0.8333, 0.3333, 0.1086], ["Si", 0.0, 0.6667, 0.1086], ["Si", 0.0, 0.1667, 0.1086], ["C", 0.1667, 0.6667, 0.1222], ["C", 0.3333, 0.0, 0.1222], ["C", 0.1667, 0.1667, 0.1222], ["C", 0.3333, 0.5, 0.1222], ["C", 0.5, 0.8333, 0.1222], ["C", 0.5, 0.3333, 0.1222], ["C", 0.6667, 0.6667, 0.1222], ["C", 0.8333, 0.0, 0.1222], ["C", 0.6667, 0.1667, 0.1222], ["C", 0.8333, 0.5, 0.1222], ["C", 0.0, 0.8333, 0.1222], ["C", 0.0, 0.3333, 0.1222], ["Si", 0.1667, 0.6667, 0.1629], ["Si", 0.3333, 0.0, 0.1629], ["Si", 0.1667, 0.1667, 0.1629], ["Si", 0.3333, 0.5, 0.1629], ["Si", 0.5, 0.8333, 0.1629], ["Si", 0.5, 0.3333, 0.1629], ["Si", 0.6667, 0.6667, 0.1629], ["Si", 0.8333, 0.0, 0.1629], ["Si", 0.6667, 0.1667, 0.1629], ["Si", 0.8333, 0.5, 0.1629], ["Si", 0.0, 0.8333, 0.1629], ["Si", 0.0, 0.3333, 0.1629], ["C", 1.0, 0.5, 0.1764], ["C", 0.1667, 0.8333, 0.1764], ["C", 0.0, 0.0, 0.1764], ["C", 0.1667, 0.3333, 0.1764], ["C", 0.3333, 0.6667, 0.1764], ["C", 0.3333, 0.1667, 0.1764], ["C", 0.5, 0.5, 0.1764], ["C", 0.6667, 0.8333, 0.1764], ["C", 0.5, 1.0, 0.1764], ["C", 0.6667, 0.3333, 0.1764], ["C", 0.8333, 0.6667, 0.1764], ["C", 0.8333, 0.1667, 0.1764], ["Si", 1.0, 0.5, 0.2172], ["Si", 0.1667, 0.8333, 0.2172], ["Si", 0.0, 0.0, 0.2172], ["Si", 0.1667, 0.3333, 0.2172], ["Si", 0.3333, 0.6667, 0.2172], ["Si", 0.3333, 0.1667, 0.2172], ["Si", 0.5, 0.5, 0.2172], ["Si", 0.6667, 0.8333, 0.2172], ["Si", 0.5, 1.0, 0.2172], ["Si", 0.6667, 0.3333, 0.2172], ["Si", 0.8333, 0.6667, 0.2172], ["Si", 0.8333, 0.1667, 0.2172], ["C", 0.1667, 0.6667, 0.2308], ["C", 0.3333, 0.0, 0.2308], ["C", 0.1667, 0.1667, 0.2308], ["C", 0.3333, 0.5, 0.2308], ["C", 0.5, 0.8333, 0.2308], ["C", 0.5, 0.3333, 0.2308], ["C", 0.6667, 0.6667, 0.2308], ["C", 0.8333, 0.0, 0.2308], ["C", 0.6667, 0.1667, 0.2308], ["C", 0.8333, 0.5, 0.2308], ["C", 0.0, 0.8333, 0.2308], ["C", 0.0, 0.3333, 0.2308], ["H", 0.1667, 0.6667, 0.2539], ["H", 0.3333, 0.0, 0.2539], ["H", 0.1667, 0.1667, 0.2539], ["H", 0.3333, 0.5, 0.2539], ["H", 0.5, 0.8333, 0.2539], ["H", 0.5, 0.3333, 0.2539], ["H", 0.6667, 0.6667, 0.2539], ["H", 0.8333, 0.0, 0.2539], ["H", 0.6667, 0.1667, 0.2539], ["H", 0.8333, 0.5, 0.2539], ["H", 0.0, 0.8333, 0.2539], ["H", 0.0, 0.3333, 0.2539], ["Ti", 0.6806, 0.2373, 0.8086], ["In", 0.3368, 0.3306, 0.9421], ["O", 0.6958, 0.5647, 0.6743], ["O", 0.7571, 0.3769, 0.7796], ["N", 0.511, 0.5179, 0.6284], ["O", 0.1972, 0.1993, 0.9051], ["Ti", 0.9651, 0.413, 0.7658], ["O", 0.6633, 0.8318, 0.9647], ["O", 0.508, 0.8919, 0.918], ["O", 0.7727, 0.35, 0.8404], ["O", 0.3461, 0.7612, 0.7921], ["N", 0.8051, 0.6321, 0.8161], ["In", 0.8172, 0.0783, 0.7796], ["In", 0.6522, 0.1323, 0.9402], ["Ti", 0.9127, 0.5323, 0.8205], ["N", 0.5854, 0.2926, 0.7003], ["O", 0.1956, 0.6953, 0.9116], ["O", 0.4402, 0.8178, 0.8499], ["In", 0.3359, 0.5188, 0.6537], ["In", 0.7508, 0.6493, 0.8661], ["O", 0.9862, 0.5006, 0.9646], ["In", 0.6337, 0.1523, 0.7239], ["N", 0.684, 0.3445, 0.6304], ["Ti", 0.2289, 0.2863, 0.7616], ["O", 0.3266, 0.8293, 0.6785], ["O", 0.0879, 0.8201, 0.7537], ["In", 0.1453, 0.5116, 0.9385], ["In", 0.1317, 0.6285, 0.7016], ["In", 0.6724, 0.1563, 0.6513], ["N", 0.8328, 0.1915, 0.7413], ["Ti", 0.485, 0.8226, 0.6968], ["O", 0.2101, 0.9596, 0.8061], ["In", 0.3754, 0.6286, 0.7614], ["O", 0.211, 0.0087, 0.6813], ["O", 0.3179, 0.001, 0.9024], ["O", 0.2928, 0.2363, 0.8526], ["O", 0.1628, 0.4224, 0.7611], ["O", 0.7153, 0.8241, 0.8522], ["O", 0.6656, 0.3244, 0.9622], ["In", 0.949, 0.1292, 0.7146], ["O", 0.8262, 0.6633, 0.9637], ["N", 0.3373, 0.1436, 0.6311], ["N", 0.9138, 0.2788, 0.7999], ["N", 0.0179, 0.3478, 0.9048], ["In", 0.314, 0.8736, 0.9393], ["O", 0.4229, 0.0628, 0.7416], ["O", 0.3361, 0.3345, 0.6775], ["O", 0.0366, 0.5763, 0.789], ["N", 0.1621, 0.3388, 0.9622], ["O", 0.8557, 0.3544, 0.6733], ["In", 0.0428, 0.7116, 0.8899], ["In", 0.618, 0.4982, 0.7845], ["O", 0.9977, 0.1807, 0.6729], ["In", 0.5044, 0.7025, 0.9329], ["O", 0.4269, 0.1017, 0.8517], ["O", 0.3425, 0.5115, 0.9155], ["In", 0.6862, 0.4925, 0.9336], ["In", 0.8484, 0.3567, 0.8846], ["Ti", 0.8673, 0.527, 0.6486], ["O", 0.4218, 0.3849, 0.7546], ["O", 0.9665, 0.6494, 0.6835], ["Ti", 0.728, 0.7864, 0.746], ["In", 0.0757, 0.9203, 0.7168], ["O", 0.8478, 0.1824, 0.6265], ["In", 0.5119, 0.3406, 0.654], ["O", 0.8222, 0.657, 0.6258], ["In", 0.8363, 0.8373, 0.9406], ["N", 0.9962, 0.4994, 0.628], ["In", 0.9861, 0.8195, 0.7943], ["In", 0.1572, 0.1473, 0.6525], ["O", 0.5161, 0.5087, 0.9634], ["In", 0.5687, 0.8085, 0.8178], ["Ti", 0.3357, 0.1481, 0.824], ["O", 0.3364, 0.1636, 0.9644], ["O", 0.9715, 0.1139, 0.85], ["Ti", 0.3458, 0.1773, 0.8885], ["O", 0.6814, 0.8294, 0.626], ["O", 0.6289, 0.0397, 0.8039], ["O", 0.618, 0.0164, 0.6876], ["O", 0.1527, 0.4771, 0.6777], ["N", 0.1522, 0.146, 0.7319], ["O", 0.1609, 0.3362, 0.6269], ["O", 0.1493, 0.835, 0.9654], ["In", 0.7737, 0.5034, 0.7107], ["O", 0.593, 0.8281, 0.7321], ["O", 0.3287, 0.665, 0.6262], ["Ti", 0.6605, 0.675, 0.6479], ["O", 0.3192, 0.7122, 0.7266], ["O", 0.4883, 0.0034, 0.9671], ["O", 0.8547, 0.9995, 0.9103], ["O", 0.8566, 0.9068, 0.7766], ["O", 0.489, 0.3257, 0.9082], ["O", 0.9521, 0.4935, 0.7311], ["Ti", 0.881, 0.9637, 0.8725], ["In", 0.3006, 0.9013, 0.7696], ["N", 0.5674, 0.6751, 0.7833], ["O", 0.8259, 0.1589, 0.9641], ["O", 0.0001, 0.9931, 0.6267], ["O", 0.9951, 0.007, 0.9638], ["O", 0.5135, 0.2693, 0.8049], ["N", 0.8196, 0.5358, 0.8951], ["O", 0.9636, 0.8503, 0.8775], ["O", 0.4846, 0.9961, 0.628], ["O", 0.5219, 0.7019, 0.6763], ["O", 0.2007, 0.2075, 0.7972], ["In", 0.9976, 0.1804, 0.9355], ["O", 0.3351, 0.6811, 0.9638], ["In", 0.21, 0.3904, 0.8815], ["In", 0.2381, 0.6692, 0.8327], ["In", 0.3758, 0.2322, 0.7154], ["O", 0.8674, 0.8944, 0.7169], ["O", 0.7296, 0.6145, 0.7439], ["Ti", 0.9999, 0.3443, 0.654], ["Ti", 0.302, 0.9494, 0.6502], ["In", 0.0891, 0.2901, 0.8223], ["N", 0.0469, 0.6535, 0.8465], ["In", 0.4856, 0.9776, 0.8792], ["N", 0.2388, 0.4794, 0.8408], ["O", 0.6633, 0.1676, 0.8967], ["O", 0.6763, 0.6804, 0.9125], ["O", 0.1686, 0.8319, 0.6259]]}, "definitions": "The barrier for holes is the channel's valence edge less the insulator's, and that for electrons is the insulator's conduction edge less the channel's. By our own rule, the glass's valence edge passes over one filled level for every 20 anions, which in oxides usually puts it 0.2 to 0.7 eV under the highest, and with nitrogen can put it further. Its conduction edge passes over up to as many empty levels that are spread over fewer than ten atoms.", "run_times": ["r²SCAN and HSE06 on the channel's crystal (8 atoms): 8 s on 16 vCPUs (Intel Xeon).", "melt, quench and vibrations of the glass with PET-MAD, 6 runs (115 atoms): 1,925 to 2,757 s each on 4 vCPUs (AMD EPYC).", "r²SCAN relaxation of the glass in the DFT code, 6 runs (115 atoms): 213 to 1,446 s each on 16 vCPUs (AMD EPYC, Intel Xeon).", "levels of the glass in the DFT code, once with HSE06 and twice with dielectric-dependent PBE0, 6 runs (115 atoms): 606 to 698 s each on 16 vCPUs (Intel Xeon).", "melt and quench of the insulator on the channel with PET-MAD, 10 runs (289 atoms): 1,026 to 1,670 s each on 16 vCPUs (AMD EPYC).", "r²SCAN relaxation of the stack in the DFT code, 10 runs (385 atoms): 183 to 793 s each on 16 vCPUs (AMD EPYC, Intel Xeon)."]}